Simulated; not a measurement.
{"formula": "SrGaMoO5", "space_group": "C2/c", "property": "magnetic ordering temperature, exchange couplings and magnons", "method": {"name": "r²SCAN+U (U = 2.7 eV on Mo) fit to collinear orders' energies, with a classical Monte Carlo", "program": "The DFT code and UppASD 6.0.2", "known_error": "On oxides and fluorides with a U it was mostly too low, and came within a quarter of the measured ordering temperature for 7 of 9 in our first test but only 1 of 11 in a second, where it gave 0.1 to 2 times the measured one, and it was far too high for a ferromagnetic iodide."}, "notes": ["The couplings are from the energies of collinear orders, with the relaxed crystal held. 16 runs were made, in cells of up to 32 atoms. The k-meshes have 24 to 45 points.", "The magnons are from linear spin-wave theory without anisotropy.", "The Curie–Weiss temperature is much rougher than an ordering temperature, and can have the wrong sign where couplings compete.", "A coupling's neighbours are the number of such pairs that an atom of its first site has, on average.", "With the same couplings, quantum spins S would have mean-field and Curie–Weiss temperatures (S + 1)/S times as large as these classical ones.", "With a U the couplings and magnons may still be too strong. Classical spins order too low, which can hide that in the temperature.", "The remaining notes are on the crystal's structure and ground state.", "The gap in r²SCAN+U may be too narrow, but a U on Mo or W can also open a gap in a crystal that is really a metal.", "r²SCAN+U can choose the wrong magnetic order, or give one to a crystal that really has none.", "A U can give moments to a compound with one d electron that really has none, as it does the metal SrVO₃, and VO₂, whose ions really pair."], "values": {"neel_temperature_K": 23, "mean_field_temperature_K": 83, "curie_weiss_temperature_K": 76, "model_keeps_the_order": true, "magnon_bandwidth_meV": 86, "fastest_magnon_speed_km_per_s": 5.0, "slowest_magnon_speed_km_per_s": 0.89, "mean_spins_with_what_they_induce_μB": {"Mo": 1.0}, "chief_couplings": [{"pair": "Mo–Mo", "distance_Å": 3.74, "neighbours": 2, "spins": "parallel", "J_meV": 10.5}, {"pair": "Mo–Mo", "distance_Å": 5.75, "neighbours": 2, "spins": "opposed", "J_meV": -0.39}, {"pair": "Mo–Mo", "distance_Å": 5.75, "neighbours": 2, "spins": "opposed", "J_meV": 0.22}, {"pair": "Mo–Mo", "distance_Å": 6.03, "neighbours": 4, "spins": "opposed", "J_meV": -0.15}, {"pair": "Mo–Mo", "distance_Å": 7.49, "neighbours": 2, "spins": "parallel", "J_meV": -0.16}]}, "structure": {"cell": {"a": 6.893, "b": 9.213, "c": 7.486, "beta": 114.72}, "sites": [["Sr", "4e", 0, 0.326, 0.25], ["Ga", "4e", 0, 0.6903, 0.25], ["Mo", "4a", 0, 0, 0], ["O", "4e", 0, 0.0563, 0.25], ["O", "8f", 0.0946, 0.2046, 0.5946], ["O", "8f", 0.2049, 0.4405, 0.9069]], "relaxed_in": "r²SCAN+U (U = 2.7 eV on Mo)", "starting_structure": "a calculated one from the Alexandria database"}, "ground_state": {"method": "r²SCAN+U", "program": "dft", "energy_above_hull_meV_per_atom": 66, "magnetic_order": "antiferromagnetic"}, "notes_on_the_results": {"notes": ["They are fitted to E = −Σ J e·e over pairs of unit vectors, so a positive J favours parallel spins. There are 7 couplings, out to 7.5 Å, which take in those of longer bonds. Of the couplings, 2 are too small to tell from none, and taken as none. The fit misses the energies by 0.14 meV per spin, where those energies span 22 meV per spin.", "All of one atom's couplings add up to: Mo +21.6 meV. In such a sum each counts as positive where it favours this order. In the model, parallel spins lie 0.93 meV per spin above this order, with the structure held.", "In the model this order is stable against every small turn, so no spiral, canting or other order lies lower."]}, "run_times": {"this_property": ["r²SCAN+U single point, 15 runs (spin-polarised): from 10 s (16 atoms, 45 k-points) to 21 s (32 atoms, 24 k-points) on 16 vCPUs (AMD EPYC), summing to 3.7 min.", "r²SCAN+U single point (16 atoms, 45 k-points, spin-polarised): 23 s on 4 vCPUs (AMD EPYC).", "UppASD, classical Heisenberg Monte Carlo temperature scan with the model's ground state and spin waves (4 spins and 24 couplings per cell, supercells of some thousands of spins): 14 s on 16 vCPUs (Intel Xeon).", "Together these used 64 vCPU-minutes."]}}